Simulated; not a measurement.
{"formula": "V3Cr2Ga", "space_group": "P4/mmm", "property": "optical response and colour of a metal", "method": {"name": "r²SCAN", "program": "dft", "known_error": "In our tests on 21 metals, its reflectance near 633 nm missed the measured one by 4 percentage points in the median, but by 19 to 28 in copper, TiN and AuAl₂, and in an earlier test by 38 in VN."}, "notes": ["The spectrum is that of independent particles, without local fields or spin–orbit coupling. The free electrons' damping isn't calculated, but taken as 0.1 eV. The transitions between bands are smeared by 0.1 eV, and their lifetimes, which would smooth peaks and dips, are left out.", "A reflectance is a flat surface's at normal incidence, and the colour is that of its mirror reflection in daylight. They and ε are means over polarisations. The film is free-standing and has that mean ε, and the sunlight is AM1.5G. The sphere is far smaller than the wavelength, and a value for a range is a mean over photon energy. The dip is the lowest clear local minimum from 390 to 750 nm, and its place is only rough.", "These are the figures of the magnetic order that is given, and can change much with that order. The plasma energy and colour can be far off if the moments are false.", "The lowest plasmon is taken as the first energy at which ε₁ rises through zero with an ε₂ under 2, or under 5 if that zero is sharp. The strongest peak of energy loss can lie far higher. Over 8 eV ε₁ often grazes zero, so the plasmon can be many eV wide, and another zero could have counted. Its energy hasn't been tested against measurement.", "The remaining notes are on the crystal's structure and ground state.", "r²SCAN puts the magnetic metals Cr, Fe and Co too low in energy beside many of their compounds, so one that has been made can seem unstable, most of all where that element is among its competing phases.", "r²SCAN can give a metal moments that are too large, or that the real one lacks, and can choose the wrong order."], "structure": {"cell": {"a": 3.037, "c": 8.658}, "sites": [["V", "1a", 0, 0, 0], ["V", "2g", 0, 0, 0.3213], ["Cr", "2h", 0.5, 0.5, 0.169], ["Ga", "1d", 0.5, 0.5, 0.5]], "relaxed_in": "r²SCAN", "starting_structure": "a calculated one from the Alexandria database"}, "values": {"unscreened_plasma_energy_of_free_electrons_eV": 2.55, "least_unscreened_plasma_energy_over_polarisations_eV": 0.8, "polarisation_of_plasmon_and_onset": "across c", "lowest_plasmon_eV": 17.01, "interband_onset_eV": null, "reflectance_percent": {"450 nm": 57, "550 nm": 56, "633 nm": 52, "650 nm": 52}, "permittivity_at_633_nm": {"ε1": 15, "ε2": 24}, "dip_in_reflectance": {"wavelength_nm": 630, "reflectance_percent": 52}, "interband_ε2": {"0.5 eV": 45, "0.75 eV": 29, "1 eV": 26, "1.25 eV": 26, "1.5 eV": 34, "2 eV": 24, "3 eV": 30, "5 eV": 9.8}, "colour_CIELAB": {"L*": 79, "a*": -3, "b*": -2, "C*": 4}, "sunlight_absorbed_by_an_opaque_piece_percent": 44, "daylight_through_a_10_nm_film_percent": 14, "width_of_hyperbolic_range_eV": 0.0, "absorption_of_a_small_sphere_in_water_um2_per_um3": {"400 to 700 nm": 7.3, "700 to 1350 nm": 3.0}, "mean_interband_ε2_from_800_to_2500_nm": 30}, "ground_state": {"method": "r²SCAN", "program": "dft", "energy_above_hull_meV_per_atom": 87, "magnetic_order": "antiferromagnetic"}, "notes_on_the_results": {"notes": ["The free electrons' plasma energy is 2.55 eV (3.1 across c and 0.8 along c). The plasmon is given for light polarised across c, where the crystal conducts best. That polarisation's ε₁ first rises through zero at 0.51 eV, but with an ε₂ of 39 that is too damped to count as a plasmon. The lowest zero that is sharp, or has little loss, is the plasmon at 17.01 eV.", "Up to 8 eV, the mean ε₂ of the transitions between bands has local peaks of 50 at 0.4 eV, 34 at 1.5 eV and 32 at 2.4 eV. For light polarised across c, the ε₂ of the transitions between bands is already over 1 at 0.3 eV, the lowest energy that is looked at, so no onset is given. A clear window, in which it stays under 1 just above the plasmon, is looked for only where the plasmon lies under 5 eV.", "The absorption of a small sphere of it in water has no strong, clear peak between 0.5 and 5 eV, but rises to 48 μm² per μm³ by 5 eV. The sphere's plasmon needs ε₁ near −3.5 and a small ε₂.", "From 0.3 eV, the lowest energy that is looked at, to 0.50 eV, ε₁ is negative for one polarisation and positive for another, and that is the widest of several such stretches. But to count as hyperbolic it has to be larger in size than ε₂ in both, and no such range is 0.05 eV wide. Within that stretch it comes nearest at 0.30 eV, where ε is −34 + 63i across c and 92 + 57i along c."]}, "run_times": {"this_property": ["r²SCAN single point with independent-particle optics (12 atoms, 576 k-points, 101 empty bands, spin-polarised): 15 min on 16 vCPUs (AMD EPYC)."]}}